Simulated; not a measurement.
{"formula": "Si3N4", "space_group": "P31c", "property": "a dopant's or impurity's charge states, levels and formation energy", "of": {"defect": "Al on Si's site", "site": ["Si", "6c", 0.0863, 0.8328, 0.2922]}, "series": ["Guests on Si's site in Si3N4 (P31c)", "Al on Si's site in different crystals"], "results": {"r²SCAN": {"method": {"name": "r²SCAN supercell at one k-point, searched from several starting structures in PBEsol, corrected for its size, and set against HSE06's band edges, with the energies of the states that are stable or nearly so from a larger supercell of 168 atoms", "program": "VASP 6.6.1 for the supercells and the alignment of the band edges, and our DFT code for the host's permittivities, gap in HSE06 and competing phases, with our own scripts for the search, the relaxations and the size correction", "known_error": "As it's run here, 23 levels of single acceptors were 0.20 eV from measured ones on average, or 48% of their mean depth, and mostly too deep. It gave no value for 1 more, which may be the harder ones. The tests of the method as it's run here weren't blind: the calculation, and our rules for which values count, were refined after results on those cases had been seen, though nothing was fitted to them. With earlier builds and no larger supercell, a blind test missed our pass mark on 15 acceptors, whose depths were 0.20 eV from measured ones on average (75% of the mean depth), and mostly too large. Localised holes have come out as much as 0.8 eV too deep, which for Zn in Ga₂O₃ was 108% of the measured depth. Formation energies were checked only for 8 interstitial 3d metals in Si, and were 0.43 eV (16%) from measured ones on average, and mostly too low.", "formation_energies": "They are VASP's, all raised by 0.02 eV, which is our DFT code's difference from it on single points at a charge of −1, each with its own elements. That is because VASP's PAW files here are lighter."}, "values": {"host_band_gap_in_HSE06_eV": 6.13, "stable_charges": [0, -1], "further_charges_may_be_stable": true, "transition_levels": [{"charges": "0/-1", "rests_on": "the carrier's orbital in the distorted cell without it, which avoids self-interaction", "above_valence_band_eV": 1.12, "below_conduction_band_eV": 5.02, "kind": "hole localised at the defect"}], "formation_energy_with_fermi_level_at_valence_band_top_eV": {"+1": 2.53, "0": 2.01, "-1": 3.12}, "formation_energy_with_fermi_level_in_mid_gap_eV": 0.06, "growth_for_these_energies": {"favours_the_defect": "most", "chemical_potentials_from_elements_at_0_K_eV": {"Al": -2.23, "Si": -1.6}, "in_equilibrium_with": ["N₂ gas at 1000 K and 1 bar", "solid AlN from the Materials Project"]}, "unpaired_electrons": {"0": 1, "-1": 0}, "capture_of_a_carrier": {"charge_before": 0, "captures": "electron", "zero_phonon_line_eV": 5.02, "relaxation_energy_eV": 0.76, "mean_phonon_energy_meV": 91, "huang_rhys_factor": 8.3, "classical_barrier_to_nonradiative_capture_eV": 6.0, "emission_peak_if_radiative_eV": 4.26, "emission_width_at_300_K_eV": 0.64}}, "bader_charges": {"method": "Bader's partition of r²SCAN's density in our DFT code, on VASP's structures and spins, in units of e. They are usually much smaller than formal charges.", "by_the_cell's_charge": {"−1": {"guest": 2.53, "atom_that_it_replaces": 3.22, "nearest_neighbours": [{"element": "N", "count": 4, "mean_charge": -2.42, "in_the_perfect_crystal": -2.41}]}}}, "second_code": {"method": "Our DFT code repeated the stable states in r²SCAN as single points on VASP's structures and spins, with its own PAW files and its own energies of the elements. It then searched each for a lower electronic state, with the spin free and the atoms held. The structures, the band edges, any change in a larger supercell and any hydrogen-like estimate are taken from the first calculation, so those aren't checked. For a localised carrier only the closed shell at its structure was repeated, since its energy is taken from that.", "levels_above_valence_band": {"(0/−1)": {"VASP_eV": 1.12, "dft_eV": 1.1, "difference_as_percent_of_the_gap": -0.2}}, "formation_energy_from_the_elements_in_mid_gap": {"VASP_eV": -0.59, "dft_eV": -0.57, "difference_as_percent": 2.9}, "search_by_charge": {"−1": "It found no state more than 0.05 eV lower."}}}, "HSE06": {"method": {"name": "HSE06 supercell at one k-point, with the atoms relaxed from where r²SCAN left them after a search in PBEsol, and corrected for its size, with r²SCAN's changes of energy in a larger supercell of 168 atoms", "program": "Our DFT code, after the semilocal runs in VASP 6.6.1, with our own scripts for the search, the relaxations and the size correction", "known_error": "As it's run here, 22 levels of single acceptors were 0.12 eV from measured ones on average, or 29% of their mean depth. It gave no value for 2 more, which may be the harder ones. The tests of the method as it's run here weren't blind: the calculation, and our rules for which values count, were refined after results on those cases had been seen, though nothing was fitted to them. It usually binds a localised hole less deeply than the study in r²SCAN does."}, "values": {"host_band_gap_eV": 6.13, "stable_charges": [0, -1], "further_charges_may_be_stable": true, "transition_levels": [{"charges": "0/-1", "above_valence_band_eV": 0.73, "below_conduction_band_eV": 5.4}], "capture_of_a_carrier": {"charge_before": 0, "captures": "electron", "zero_phonon_line_eV": 5.4, "relaxation_energy_eV": 0.85, "mean_phonon_energy_meV": 88, "huang_rhys_factor": 9.6, "classical_barrier_to_nonradiative_capture_eV": 6.14, "emission_peak_if_radiative_eV": 4.56, "emission_width_at_300_K_eV": 0.67}}}, "DD-RSH-CAM": {"method": {"name": "DD-RSH-CAM supercell at one k-point, with the atoms relaxed from where r²SCAN left them after a search in PBEsol, and corrected for its size, with r²SCAN's changes of energy in a larger supercell of 168 atoms", "program": "Our DFT code, after the semilocal runs in VASP 6.6.1, with our own scripts for the search, the relaxations and the size correction", "known_error": "As it's run here, 20 levels of single acceptors were 0.53 eV from measured ones on average, or 122% of their mean depth, and mostly too deep. We count that as a miss. It gave no value for 4 more, which may be the harder ones. The tests of the method as it's run here weren't blind: the calculation, and our rules for which values count, were refined after results on those cases had been seen, though nothing was fitted to them. Localised holes have come out over 1 eV too deep, which for Li in MgO is over 150% of the measured depth."}, "values": {"host_band_gap_eV": 7.26, "stable_charges": [1, 0, -1], "further_charges_may_be_stable": true, "transition_levels": [{"charges": "+1/0", "above_valence_band_eV": 0.54, "below_conduction_band_eV": 6.73}, {"charges": "0/-1", "above_valence_band_eV": 1.4, "below_conduction_band_eV": 5.86}], "capture_of_a_carrier": {"charge_before": 0, "captures": "electron", "zero_phonon_line_eV": 5.86, "relaxation_energy_eV": 1.0, "mean_phonon_energy_meV": 90, "huang_rhys_factor": 11.1, "classical_barrier_to_nonradiative_capture_eV": 5.88, "emission_peak_if_radiative_eV": 4.86, "emission_width_at_300_K_eV": 0.73}}}}, "agreement": "The functionals r²SCAN, HSE06 and DD-RSH-CAM agree that this defect can turn negative (an acceptor level), but not on whether it can also turn positive (a donor level): in r²SCAN and HSE06 it is stable at a charge of 0 and −1; in DD-RSH-CAM at +1, 0 and −1. A level counts here however deep it is, and needn't dope the crystal. Further charges may be stable in each. The one level that can be compared is (0/−1): r²SCAN, HSE06 and DD-RSH-CAM put it 18%, 12% and 19% of the way up their gaps, and differ by 7% of the gap. These results aren't independent: the hybrids start from r²SCAN's structures and spins, or from each other's, and try no other charge, and r²SCAN takes HSE06's band edges.", "formation_energy_from_the_elements_in_mid_gap": {"about": "The guest comes from its element at 0 K, and any atom that it replaces returns to its own, so no compound limits their chemical potentials. The Fermi level is in the middle of HSE06's gap, and each method has its own lowest charge there. The elements have r²SCAN's structures and magnetic orders in each method, but for weak moments and moves worth under 0.05 eV, and any change that r²SCAN found in a larger supercell is added in each. Unless it's noted otherwise, the r²SCAN and rev-vdW-DF2 values are VASP's, shifted by our DFT code's difference from it on single points in r²SCAN. The HSE06 value comes from the same code and supercells as its levels, with no dispersion forces. The rev-vdW-DF2 value comes from single points in VASP on r²SCAN's structures and spins, at each charge within 0.5 eV of the lowest in r²SCAN. HSE06's and rev-vdW-DF2's formation energies haven't been checked against measurements.", "r²SCAN": {"program": "VASP, shifted towards our DFT code", "charge": -1, "energy_eV": -0.57}, "HSE06": {"program": "our DFT code", "charge": -1, "energy_eV": -0.55, "by_charge_with_fermi_level_at_valence_band_top_eV": {"0": 1.79, "−1": 2.52}}, "rev-vdW-DF2": {"program": "VASP, shifted towards our DFT code", "charge": -1, "energy_eV": -0.55}, "agreement": {"on_the_sign": "they agree", "spread_eV": 0.02, "spread_as_percent_of_the_mean_size": 4}}, "explaining_quantities": {"about": "These are for the first supercell, and the charges that came out stable, except those whose energy is only an estimate. Each functional relaxes from the last one's structure, and stops once it's predicted to gain under 8 meV more (16 in r²SCAN, after its first step), so distances may be a few hundredths of an Å off its own minimum, or still the last one's. One k-point can split bonds that should be equal, by as much as 6% for a soft centre in a narrow gap, and so a splitting of that size doesn't show a real distortion. A guest's move off its site may be false too. Orbitals are Kohn–Sham ones at the supercell's one k-point, which misses the band edges, and count from that functional's own valence-band top with no correction for the cell's charge, so they aren't transition levels. The nearest atoms needn't all be bonded.", "host_band_edges_on_r²SCAN's_structure_with_the_mean_potentials_aligned": {"r²SCAN": {"valence_band_top_eV": 0.0, "conduction_band_bottom_eV": 5.33}, "HSE06": {"valence_band_top_eV": -0.71, "conduction_band_bottom_eV": 5.42}}, "host_static_permittivity_in_r²SCAN_principal_values": [7.6, 7.8, 7.8], "r²SCAN": {"moments_and_shares": "within VASP's atomic spheres", "nearest_atoms_of_the_replaced_atom_Å": {"N": [1.72, 1.73, 1.74, 1.74]}, "by_charge": {"0": {"nearest_atoms_Å": {"N": [1.79, 1.81, 1.82, 1.88]}, "guest_off_its_site_Å": 0.06, "largest_move_of_a_host_atom_Å": 0.11, "percent_of_the_trapped_carrier_on_the_guest": 0}, "-1": {"no_atom_moved_in_this_functional": true, "nearest_atoms_Å": {"N": [1.81, 1.82, 1.83, 1.83]}, "guest_off_its_site_Å": 0.02, "largest_move_of_a_host_atom_Å": 0.1, "the_cell's_moment_μB": 0, "highest_filled_orbital": {"eV": 0.13, "percent_on_the_guest": 0}, "lowest_empty_orbital": {"eV": 5.62, "percent_on_the_guest": 0}}}}, "HSE06": {"moments_and_shares": "Hirshfeld's and Voronoi's, in our DFT code", "nearest_atoms_of_the_replaced_atom_Å": {"N": [1.72, 1.73, 1.74, 1.74]}, "by_charge": {"0": {"nearest_atoms_Å": {"N": [1.79, 1.81, 1.82, 1.89]}, "guest_off_its_site_Å": 0.07, "largest_move_of_a_host_atom_Å": 0.13, "the_cell's_moment_μB": 1, "moment_on_the_guest_μB": 0.01, "highest_filled_orbital": {"eV": -0.25, "percent_on_the_guest": 1}, "lowest_empty_orbital": {"eV": 1.25, "percent_on_the_guest": 1}}, "-1": {"no_atom_moved_in_this_functional": true, "nearest_atoms_Å": {"N": [1.81, 1.82, 1.83, 1.83]}, "guest_off_its_site_Å": 0.02, "largest_move_of_a_host_atom_Å": 0.1, "the_cell's_moment_μB": 0, "highest_filled_orbital": {"eV": 0.12, "percent_on_the_guest": 1}, "lowest_empty_orbital": {"eV": 6.42, "percent_on_the_guest": 0}}}}, "DD-RSH-CAM": {"moments_and_shares": "Hirshfeld's and Voronoi's, in our DFT code", "nearest_atoms_of_the_replaced_atom_Å": {"N": [1.72, 1.73, 1.74, 1.74]}, "by_charge": {"+1": {"nearest_atoms_Å": {"N": [1.79, 1.82, 1.83, 1.89]}, "guest_off_its_site_Å": 0.07, "largest_move_of_a_host_atom_Å": 0.13, "the_cell's_moment_μB": 2, "moment_on_the_guest_μB": 0.02, "highest_filled_orbital": {"eV": -0.34, "percent_on_the_guest": 0}, "lowest_empty_orbital": {"eV": 2.18, "percent_on_the_guest": 0}}, "0": {"nearest_atoms_Å": {"N": [1.79, 1.81, 1.82, 1.9]}, "guest_off_its_site_Å": 0.08, "largest_move_of_a_host_atom_Å": 0.13, "the_cell's_moment_μB": 1, "moment_on_the_guest_μB": 0.01, "highest_filled_orbital": {"eV": -0.24, "percent_on_the_guest": 1}, "lowest_empty_orbital": {"eV": 2.71, "percent_on_the_guest": 2}}, "-1": {"nearest_atoms_Å": {"N": [1.81, 1.83, 1.84, 1.84]}, "guest_off_its_site_Å": 0.02, "largest_move_of_a_host_atom_Å": 0.11, "the_cell's_moment_μB": 0, "highest_filled_orbital": {"eV": 0.12, "percent_on_the_guest": 1}, "lowest_empty_orbital": {"eV": 7.56, "percent_on_the_guest": 0}}}}}, "structure": {"host": {"relaxed_in": "r²SCAN", "relaxed_by": "our DFT code", "cell": {"a": 7.753, "c": 5.62}, "sites": [["Si", "6c", 0.082, 0.5124, 0], ["Si", "6c", 0.0863, 0.8328, 0.2922], ["N", "2a", 0, 0, 0.2929], ["N", "2b", "1/3", "2/3", 0.9444], ["N", "6c", 0.0034, 0.6852, 0.0387], ["N", "6c", 0.0456, 0.3902, 0.2727]], "starting_structure": "a calculated one from the Materials Project"}, "defect_in_r²SCAN": {"supercell_vectors_Å": [[3.876, -6.714, 5.62], [-7.753, 0.0, 5.62], [-3.876, -6.714, -5.62]], "the_16_nearest_atoms_from_the_guest_by_charge_Å": {"0": [["N", -0.14, -1.05, 1.45], ["N", 1.57, 0.9, -0.15], ["N", -0.14, -1.05, -1.48], ["N", -1.44, 1.21, -0.02], ["Si", 2.31, 0.6, -1.65], ["Si", 0.2, -2.69, 1.16], ["Si", 1.15, -2.14, -1.66], ["Si", -1.06, -0.59, 2.79], ["Si", -1.04, -0.6, -2.81], ["Si", 2.32, 1.71, 1.13], ["Si", -1.07, 2.92, -0.02], ["Si", -3.07, 0.55, -0.02], ["N", -1.36, 1.14, 2.68], ["N", -1.37, 1.13, -2.72], ["N", 1.35, -2.96, -0.12], ["N", -3.07, -1.18, -0.13]], "-1": [["N", -0.08, -1.07, 1.46], ["N", -1.39, 1.18, -0.01], ["N", 1.61, 0.85, -0.14], ["N", -0.08, -1.07, -1.49], ["Si", 2.36, 0.57, -1.64], ["Si", 0.27, -2.71, 1.17], ["Si", 1.2, -2.16, -1.66], ["Si", -2.95, 0.55, -0.02], ["Si", -1.02, 2.83, -0.01], ["Si", -0.99, -0.6, 2.8], ["Si", -0.99, -0.61, -2.83], ["Si", 2.36, 1.67, 1.14], ["N", -3.01, -1.2, -0.12], ["N", -1.3, 1.11, 2.8], ["N", 1.41, -2.99, -0.12], ["N", -1.31, 1.1, -2.83]]}}}, "notes": {"on all the methods": ["Charges from +1 to −1 were calculated, in a supercell of 84 atoms whose images lie 9.6 Å apart. There, at one mean-value k-point, away from Γ, VASP relaxed 42 defect structures with PBEsol, and then, with r²SCAN, the best at each charge that the defect held. A relaxation stops, often at its first step in the second functional, once it is predicted to gain under 4 meV more in the first or 8 meV in the second (16 after its first step), and that gain is counted. One that runs out of steps may have up to 50 meV left. The size correction (after Kumagai and Oba) uses a static permittivity of 7.6 to 7.8 by axis. Of the structures in PBEsol, 8 began from random distortions on the reported site, at charges of 0 and −1. Where PBEsol left other forms near the best there, the lowest few were relaxed in r²SCAN too. That stage found no clearly lower state that is counted. Each of two sites of Si had its own search through the charges. The numbers here are for the site Si2, on which the defect costs least in r²SCAN, to within 0.05 eV, at a charge of 0.", "The levels on the other site are only for information, and are from r²SCAN's energies in the first supercell, counted from HSE06's valence-band top. On Si1 it costs 0.03 eV more in mid-gap, and has (0/−1) at 0.97 eV.", "Only the nearest neighbours are listed, so longer bonds may be left out.", "An element's sites are numbered in the order in which the structure lists them.", "Every value leaves out spin–orbit coupling, which in r²SCAN hardly changes the host's gap.", "The host was relaxed with its symmetry kept. On a coarser k-mesh that both codes took, VASP's gap with the supercell's PAW files differs from our DFT code's in HSE06 by +0.006 eV (+0.1%), and in DD-RSH-CAM by +0.043 eV (+0.6%). The conduction-band bottom is set by our DFT code's gap, so depths below it from VASP's cells would change by as much against VASP's own.", "DD-RSH-CAM's share of exact exchange comes from the electronic permittivity in r²SCAN, and wasn't made self-consistent. Fitted to the screening in the random-phase approximation on r²SCAN's bands, its inverse range is 1.46 Å⁻¹.", "The search can still miss a lower structure. In 91 settled defects of a random sample, twelve further random starting structures at each charge that they held lowered the least energy at some Fermi level by over 0.1 eV in 11, in r²SCAN's first supercell. The median of those falls was 0.4 eV (17% of the gap), and the largest 1.9 eV. Counting unstable charges too, 27 of 424 states fell by over 0.1 eV. This record's values include no such further random structures.", "To scale any error here, 0.1 eV is 1.6% of this crystal's gap in HSE06. The tests and other runs of ours that the methods' notes cite mostly used earlier builds of the programs."], "on r²SCAN": ["Aligned by the mean electrostatic potential, HSE06's valence-band top lies 0.71 eV below r²SCAN's, and its conduction-band bottom 0.09 eV above r²SCAN's, whose gap is 5.33 eV with the supercell's settings. Unless it is said below, a deep level stays put while those edges move, so its depth changes by that edge's shift.", "With r²SCAN, VASP also relaxed the states that are stable or nearly so in a larger supercell, of 168 atoms whose images lie 13.4 Å apart, and corrected them likewise. That changed their energies by −0.02 eV at 0, 0.00 eV at 0 with the hole trapped and −0.01 eV at −1. The results include those changes, while the structures and the relaxation that follows a capture are the first cell's. Any other charge takes the change of the nearest one that was repeated without a trapped carrier. Counting from the valence-band top, the first cell alone gave (0/−1) at 1.13 eV.", "At the level (0/−1) the hole is localised on a single N (one with 1 Al and 2 Si neighbours). Its energy is taken from the orbital that it empties, in the distorted cell with that orbital filled, since r²SCAN would spread it out, and moves with the valence-band top from r²SCAN to HSE06. It isn't known whether the defect can turn positive, since no starting structure put a second hole into the first one's distortion.", "At a charge of −1, it has 4 N at 1.82 Å, where Si had 4 N at 1.73 Å. At a charge of 0 the defect has the localised hole. 55% of its orbital is on one N, with 29% in all on two more N nearby. The first N's 2 bonds to Si, of 1.69 Å, lengthen by 0.07 Å, and its bond to Al, of 1.82 Å, lengthens by 0.06 Å. Farther out, two N at 2.82 Å move most, by 0.12 Å inwards.", "At a charge of 0 the defect can capture an electron from the conduction-band bottom, which frees 5.02 eV. The atoms then move, by 1.0 amu^½ Å in mass-weighted distance, and give 0.76 eV to phonons, so the emission peaks at 4.26 eV. Of that relaxation, 0.22 eV is the correction for the cell's size, mostly for the ions' polarisation beyond it. The motion and its forces are only those within the cell. By the forces that set off that motion, the phonons' mean energy is 91 meV, and so the Huang–Rhys factor is 8.3. That makes the band 0.62 eV wide at half its height in the cold, and 0.64 eV at 300 K. The two states' parabolas cross 6.0 eV up, which is the classical barrier to capture without light. Any error in HSE06's gap passes into these energies. Stiff modes rule the phonons' mean energy, so the Huang–Rhys factor is a lower bound. The electron is taken from its band's edge, though by this method it first traps itself in this crystal, by 0.35 eV, which would lower the zero-phonon line by as much. In our tests of an earlier version of this method in GaN, emission peaks were 0.15 to 0.9 eV too low, or 4 to 26% of its gap.", "By this method a hole also traps itself in the perfect crystal, by perhaps 0.29 eV, so no more than the rest of its depth binds it to the defect.", "N₂ is taken as no richer than at 1000 K and 1 bar, and all else is at 0 K. With the Fermi level less than 3.01 eV below the conduction-band bottom its energy is below zero, so it would form until it had pushed the Fermi level back.", "At a charge of +1, where it isn't stable, the last carriers may be the band's own, which only so small a cell holds near the defect. HSE06 often makes so wide a gap too narrow, by a few tenths of an eV or, in the widest, by over 2 eV, so levels may lie further from one edge or both than is given, and one just inside the true gap may be missed. The edges' error also passes into the formation energies of charged states, and of those with a shallow or localised carrier.", "The chemical potentials rest on energies at 0 K in r²SCAN, by our DFT code, of the elements, the host and any competing phases, each relaxed within its symmetry and searched for lower magnetic states in small cells. Those phases were picked from lists of known and predicted crystals by earlier calculations and learned potentials' estimates, so one may have been missed. Unmeasured cells that seem to be only the host with a little of the guest weren't counted."], "on HSE06": ["Our DFT code then relaxed the perfect cell and four of the defect's structures in HSE06, on the same lattice. The perfect cell's atoms moved by up to 0.01 Å, which gained 0.01 eV, and the defect's structures were given the same moves beforehand. The valence-band top and the gap of 6.13 eV are HSE06's by our DFT code for the crystal's own cell, whose atoms were relaxed likewise, but on a k-mesh and with its symmetry kept. That hardly changed the gap.", "At each structure's end our DFT code searched for a lower electronic state, with the net spin free. The atoms were held in that search, so it can miss a state that is lower only once they have moved. For the states that count it found none more than 0.03 eV lower.", "With r²SCAN, VASP also relaxed the states that are stable or nearly so in a larger supercell, of 168 atoms whose images lie 13.4 Å apart, and corrected them likewise. That changed their energies by 0.00 eV at 0 and −0.01 eV at −1. HSE06 wasn't run in that cell, and its energies at those charges are given the same changes. Any other charge takes the change of the nearest one that was repeated without a trapped carrier. Where its own hole is spread and not trapped, that state takes the change of the one without it.", "As the Fermi level rises through the gap, the defect's charge goes from 0 to −1. (0/−1) lies 0.73 eV above the valence-band top and 5.40 eV below the conduction-band bottom. No positive state was found to be stable in the gap (but no starting structure put a second hole into the first one's distortion).", "Counting from the valence-band top, the study from r²SCAN's energies, in the same gap, has (0/−1) at 1.12 eV. That study's energy at a charge of 0 isn't plain r²SCAN's, whose self-interaction tends to spread a carrier. The trapped hole's energy is taken from its orbital, as calculated in the same structure without that carrier.", "At a charge of −1, it has 4 N at 1.82 Å, where Si had 4 N at 1.73 Å. At a charge of 0, with one unpaired electron and 52% of the atoms' spin on one N, it has 4 N at 1.79 to 1.89 Å, where Si had 4 N at 1.73 Å.", "The defect's own relaxation in HSE06 gained 0.13 eV at +1, 0.07 eV at 0 and 0.00 eV at −1. With self-interaction taken out, the study in r²SCAN traps a hole 1.12 eV from the valence-band top, at a charge of 0. Methods can differ by half an eV or more on such a carrier, even on one structure.", "At a charge of 0 the defect can capture an electron from the conduction-band bottom, which frees 5.40 eV. The atoms then move, by 1.2 amu^½ Å in mass-weighted distance, and give 0.85 eV to phonons, so the emission peaks at 4.56 eV. Of that relaxation, 0.22 eV is the correction for the cell's size, mostly for the ions' polarisation beyond it. The motion and its forces are only those within the cell. By the forces that set off that motion, the phonons' mean energy is 88 meV, and so the Huang–Rhys factor is 9.6. That makes the band 0.64 eV wide at half its height in the cold, and 0.67 eV at 300 K. The two states' parabolas cross 6.1 eV up, which is the classical barrier to capture without light. Any error in HSE06's gap passes into these energies. Stiff modes rule the phonons' mean energy, so the Huang–Rhys factor is a lower bound. This hybrid's light, as it's calculated here, wasn't checked against measurement.", "HSE06 often makes so wide a gap too narrow, by a few tenths of an eV or, in the widest, by over 2 eV, so levels may lie further from one edge or both than is given, and one just inside the true gap may be missed.", "The search can miss holes that are trapped on separate anions, and the hybrid was given a further start for them only where its notes say so, on one choice of atoms. So a state with several holes may lie lower than any here, by some tenths of an eV or more, which would move or add levels on the valence band's side."], "on DD-RSH-CAM": ["Our DFT code then relaxed the perfect cell and four of the defect's structures in DD-RSH-CAM, on the same lattice. The perfect cell's atoms moved by up to 0.02 Å, which gained 0.04 eV, and the defect's structures were given the same moves beforehand. The valence-band top and the gap of 7.26 eV are DD-RSH-CAM's by our DFT code for the crystal's own cell, whose atoms were relaxed likewise, but on a k-mesh and with its symmetry kept. That widened the gap by 0.02 eV. DD-RSH-CAM's share of exact exchange falls from 100% at short range to 25% at long range, which is the inverse of the crystal's electronic permittivity, and is half way between at 0.3 Å.", "At each structure's end our DFT code searched for a lower electronic state, with the net spin free. The atoms were held in that search, so it can miss a state that is lower only once they have moved. For the states that count it found none more than 0.03 eV lower.", "With r²SCAN, VASP also relaxed the states that are stable or nearly so in a larger supercell, of 168 atoms whose images lie 13.4 Å apart, and corrected them likewise. That changed their energies by 0.00 eV at 0 and −0.01 eV at −1. DD-RSH-CAM wasn't run in that cell, and its energies at those charges are given the same changes. Any other charge takes the change of the nearest one that was repeated without a trapped carrier. Where its own hole is spread and not trapped, that state takes the change of the one without it.", "As the Fermi level rises through the gap, the defect's charge goes from +1 to 0, then −1. (+1/0) lies 0.54 eV above the valence-band top and 6.73 eV below the conduction-band bottom. (0/−1) lies 1.40 eV above the valence-band top and 5.86 eV below the conduction-band bottom.", "Counting from the valence-band top, the study from r²SCAN's energies, in HSE06's gap of 6.1 eV, has (0/−1) at 1.12 eV. That puts (0/−1) 5.02 eV below HSE06's conduction-band bottom. That study's energy at a charge of 0 isn't plain r²SCAN's, whose self-interaction tends to spread a carrier. The trapped hole's energy is taken from its orbital, as calculated in the same structure without that carrier.", "At a charge of −1, it has 4 N at 1.83 Å, where Si had 4 N at 1.73 Å. At a charge of 0, with one unpaired electron and 61% of the atoms' spin on one N, it has 4 N at 1.79 to 1.90 Å, where Si had 4 N at 1.73 Å. At a charge of +1, with two unpaired electrons and 64% of the atoms' spin on two N, it has 4 N at 1.79 to 1.89 Å, where Si had 4 N at 1.73 Å.", "The defect's own relaxation in DD-RSH-CAM gained 0.41 eV at +1, 0.02 eV at 0 and 0.01 eV at −1. With self-interaction taken out, the study in r²SCAN traps a hole 1.12 eV from the valence-band top, at a charge of 0. Methods can differ by half an eV or more on such a carrier, even on one structure.", "At a charge of 0 the defect can capture an electron from the conduction-band bottom, which frees 5.86 eV. The atoms then move, by 1.2 amu^½ Å in mass-weighted distance, and give 1.00 eV to phonons, so the emission peaks at 4.86 eV. Of that relaxation, 0.24 eV is the correction for the cell's size, mostly for the ions' polarisation beyond it. The motion and its forces are only those within the cell. By the forces that set off that motion, the phonons' mean energy is 90 meV, and so the Huang–Rhys factor is 11. That makes the band 0.71 eV wide at half its height in the cold, and 0.73 eV at 300 K. The two states' parabolas cross 5.9 eV up, which is the classical barrier to capture without light. Any error in DD-RSH-CAM's gap passes into these energies. Stiff modes rule the phonons' mean energy, so the Huang–Rhys factor is a lower bound. This hybrid's light, as it's calculated here, wasn't checked against measurement.", "No starting structure put a second hole into the first one's distortion, so a state with two may lie lower than any here, which would deepen its level or add one.", "In the study in r²SCAN, the last hole at a charge of +1 is bound hardly more deeply, if at all, than one that traps itself in the perfect crystal, which gains perhaps 0.29 eV with its self-interaction avoided. So it may belong or pass to the host, and that charge may not be stable.", "The search can miss holes that are trapped on separate anions, and the hybrid was given a further start for them only where its notes say so, on one choice of atoms. So a state with several holes may lie lower than any here, by some tenths of an eV or more, which would move or add levels on the valence band's side."]}, "run_times": ["HSE06 single point, with a search for lower states, in our DFT code (84 atoms): 182 s on 8 vCPUs (AMD EPYC).", "HSE06 relaxation, with a search for lower states, in our DFT code (84 atoms): 106 s on 8 vCPUs (AMD EPYC).", "HSE06 band edges of the host in our DFT code (28 atoms): 16 s on 16 vCPUs (AMD EPYC).", "HSE06 relaxation of the host's own cell in our DFT code (28 atoms): 45 s on 8 vCPUs (AMD EPYC).", "HSE06 band edges of the host in our DFT code (28 atoms): 135 s on 8 vCPUs (Intel Xeon).", "HSE06 relaxation, with a search for lower states, in our DFT code, 4 runs (84 atoms): 11 to 31 s each on one H200.", "DD-RSH-CAM single point, with a search for lower states, in our DFT code (84 atoms): 237 s on 8 vCPUs (AMD EPYC).", "DD-RSH-CAM relaxation, with a search for lower states, in our DFT code (84 atoms): 117 s on 8 vCPUs (AMD EPYC).", "DD-RSH-CAM band edges of the host in our DFT code (28 atoms): 34 s on 16 vCPUs (AMD EPYC).", "DD-RSH-CAM relaxation of the host's own cell in our DFT code (28 atoms): 90 s on 8 vCPUs (AMD EPYC).", "DD-RSH-CAM band edges of the host in our DFT code (28 atoms): 92 s on 8 vCPUs (AMD EPYC).", "DD-RSH-CAM relaxation, with a search for lower states, in our DFT code, 4 runs (84 atoms): 17 to 30 s each on one H200.", "HSE06 single point, with a search for lower states, in our DFT code (84 atoms): 8 s on one H200.", "DD-RSH-CAM single point, with a search for lower states, in our DFT code (84 atoms): 18 s on one H200.", "HSE06 single point of a reference in our DFT code, 2 runs (1 to 2 atoms): 12 to 13 s each on 8 vCPUs (AMD EPYC).", "r²SCAN single point, with a search for lower states, in our DFT code, 3 runs (84 atoms): 33 to 43 s each on 8 vCPUs (AMD EPYC).", "r²SCAN single point of a reference in our DFT code, 2 runs (1 to 2 atoms): 3 s each on 8 vCPUs (AMD EPYC)."]}